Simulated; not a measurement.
{"formula": "KEuPS4", "space_group": "Pnma", "property": "phonon spectrum", "method": {"name": "harmonic phonons by finite displacements in r²SCAN+rVV10", "program": "Our DFT code for the forces and phonopy 4.13 for the interpolation, with our own scripts for the force constants and sums", "known_error": "In our tests of r²SCAN, 11 of 136 crystals with a measured structure had an imaginary mode, and in 7 crystals whose lowest mode was at 20i to 73i cm⁻¹, VASP's lay within 9 cm⁻¹ of it."}, "notes": ["The LO–TO splitting is from Born charges and ε∞ found by perturbation theory in our DFT code with PBEsol+U, on the crystal as relaxed in PBEsol+U, with a U of 8.8 eV on Eu, so the longitudinal modes and the highest frequency are less sure than the rest.", "The optical frequencies at Γ are without the shift of the longitudinal modes.", "The zone's boundary is listed only where a wave doubles the cell.", "A negative frequency is an imaginary one.", "Wavevectors q are in the reciprocal axes of the conventional cell.", "The remaining notes are on the crystal's structure and ground state.", "r²SCAN can make the volume of a compound of divalent Eu 5% too small.", "r²SCAN puts europium's filled 4f states too high, so the real gap may be much wider than r²SCAN's.", "r²SCAN+rVV10 can choose the wrong magnetic order, or give one to a crystal that really has none."], "caution": "Some of these results are doubtful; see the notes after them.", "values": {"has_imaginary_modes": null, "highest_frequency_cm-1": 593, "optical_frequencies_at_gamma_cm-1": [-11, -7, 12, 31, 48, 49, 49, 52, 54, 64, 66, 70, 74, 76, 76, 78, 80, 80, 88, 102, 103, 104, 111, 111, 111, 112, 117, 118, 119, 128, 128, 130, 132, 135, 137, 140, 140, 141, 144, 145, 152, 153, 153, 159, 161, 199, 201, 208, 209, 219, 219, 219, 220, 247, 248, 248, 249, 269, 269, 270, 271, 284, 285, 287, 287, 418, 419, 421, 422, 542, 542, 543, 543, 543, 545, 557, 557, 565, 578, 578, 579], "highest_longitudinal_frequency_at_gamma_cm-1": 592, "frequencies_at_zone_boundary_cm-1": {"q = (1/2, 0, 0)": [-9, -9, 8, 8, 20, 20, 33, 33, 49, 49, 53, 53, 66, 66, 71, 71, 76, 76, 79, 79, 85, 85, 105, 105, 107, 107, 111, 111, 114, 114, 118, 118, 128, 128, 132, 132, 138, 138, 138, 138, 143, 143, 151, 151, 160, 160, 161, 161, 200, 200, 209, 209, 219, 219, 219, 219, 247, 247, 249, 249, 269, 269, 270, 270, 284, 284, 288, 288, 419, 419, 421, 421, 542, 542, 542, 542, 544, 544, 559, 559, 571, 571, 584, 584], "q = (0, 0, 1/2)": [10, 10, 20, 20, 37, 37, 39, 39, 53, 53, 61, 61, 63, 63, 71, 71, 76, 76, 81, 81, 88, 88, 101, 101, 104, 104, 111, 111, 114, 114, 120, 120, 123, 123, 130, 130, 137, 137, 137, 137, 143, 143, 146, 146, 152, 152, 165, 165, 203, 203, 207, 207, 221, 221, 222, 222, 247, 247, 248, 248, 271, 271, 273, 273, 283, 283, 287, 287, 418, 418, 420, 420, 540, 540, 546, 546, 546, 546, 554, 554, 582, 582, 593, 593], "q = (1/2, 0, 1/2)": [11, 11, 20, 20, 37, 37, 39, 39, 53, 53, 61, 61, 63, 63, 70, 70, 78, 78, 80, 80, 88, 88, 100, 100, 108, 108, 111, 111, 112, 112, 114, 114, 126, 126, 134, 134, 135, 135, 137, 137, 142, 142, 146, 146, 152, 152, 165, 165, 203, 203, 207, 207, 221, 221, 222, 222, 247, 247, 248, 248, 271, 271, 272, 272, 283, 283, 287, 287, 418, 418, 420, 420, 540, 540, 546, 546, 546, 546, 554, 554, 582, 582, 593, 593], "q = (0, 1/2, 0)": [40, 40, 40, 40, 53, 53, 53, 53, 53, 53, 55, 55, 64, 64, 65, 65, 91, 91, 93, 93, 97, 97, 99, 99, 105, 105, 114, 114, 116, 116, 119, 119, 125, 125, 128, 128, 131, 131, 133, 133, 152, 152, 154, 154, 169, 169, 171, 171, 209, 209, 210, 210, 215, 215, 215, 215, 258, 258, 259, 259, 264, 264, 264, 264, 279, 279, 279, 279, 417, 417, 417, 417, 537, 537, 538, 538, 554, 554, 563, 563, 569, 569, 576, 576], "q = (1/2, 1/2, 0)": [40, 40, 40, 40, 53, 53, 53, 53, 54, 54, 54, 54, 65, 65, 65, 65, 92, 92, 92, 92, 97, 97, 97, 97, 110, 110, 110, 110, 115, 115, 115, 115, 127, 127, 127, 127, 132, 132, 132, 132, 153, 153, 153, 153, 170, 170, 170, 170, 209, 209, 209, 209, 215, 215, 215, 215, 259, 259, 259, 259, 264, 264, 264, 264, 279, 279, 279, 279, 417, 417, 417, 417, 537, 537, 537, 537, 557, 557, 557, 557, 574, 574, 574, 574], "q = (0, 1/2, 1/2)": [44, 44, 45, 45, 57, 57, 57, 57, 60, 60, 60, 60, 66, 66, 67, 67, 80, 80, 81, 81, 97, 97, 97, 97, 107, 107, 108, 108, 114, 114, 118, 118, 128, 128, 130, 130, 132, 132, 136, 136, 155, 155, 155, 155, 170, 170, 171, 171, 208, 208, 209, 209, 217, 217, 217, 217, 257, 257, 257, 257, 267, 267, 267, 267, 277, 277, 278, 278, 416, 416, 416, 416, 540, 540, 541, 541, 555, 555, 559, 559, 576, 576, 579, 579], "q = (1/2, 1/2, 1/2)": [45, 45, 45, 45, 56, 56, 56, 56, 60, 60, 60, 60, 67, 67, 67, 67, 81, 81, 81, 81, 97, 97, 97, 97, 108, 108, 108, 108, 115, 115, 115, 115, 130, 130, 130, 130, 133, 133, 133, 133, 155, 155, 155, 155, 170, 170, 170, 170, 208, 208, 208, 208, 217, 217, 217, 217, 257, 257, 257, 257, 267, 267, 267, 267, 277, 277, 277, 277, 416, 416, 416, 416, 540, 540, 540, 540, 557, 557, 557, 557, 578, 578, 578, 578]}, "dispersion_cm-1": {"(ζ, 0, 0)": {"ζ = 0": [-11, -7, 0, 0, 0, 12, 31, 48, 49, 49, 52, 54, 64, 66, 70, 75, 75, 76, 78, 80, 80, 88, 102, 103, 104, 111, 111, 111, 112, 118, 119, 120, 128, 128, 130, 132, 135, 137, 140, 141, 143, 145, 152, 152, 153, 159, 161, 167, 199, 201, 208, 209, 219, 219, 219, 220, 247, 248, 248, 249, 269, 269, 270, 271, 284, 285, 287, 289, 418, 419, 421, 422, 542, 542, 543, 543, 543, 545, 557, 564, 565, 578, 579, 586], "ζ = 1/4*": [-10, -7, 4, 11, 11, 17, 28, 45, 48, 49, 52, 53, 64, 68, 69, 75, 75, 75, 77, 80, 82, 87, 103, 105, 105, 109, 111, 111, 112, 118, 118, 118, 128, 128, 130, 133, 136, 137, 139, 142, 142, 143, 151, 152, 156, 160, 161, 165, 199, 201, 208, 209, 219, 219, 219, 219, 247, 248, 248, 249, 269, 269, 270, 271, 284, 285, 287, 288, 418, 419, 421, 422, 542, 542, 543, 543, 544, 544, 558, 562, 568, 575, 582, 586], "ζ = 1/2": [-9, -9, 8, 8, 20, 20, 33, 33, 49, 49, 53, 53, 66, 66, 71, 71, 76, 76, 79, 79, 85, 85, 105, 105, 107, 107, 111, 111, 114, 114, 118, 118, 128, 128, 132, 132, 138, 138, 138, 138, 143, 143, 151, 151, 160, 160, 161, 161, 200, 200, 209, 209, 219, 219, 219, 219, 247, 247, 249, 249, 269, 269, 270, 270, 284, 284, 288, 288, 419, 419, 421, 421, 542, 542, 542, 542, 544, 544, 559, 559, 571, 571, 584, 584]}, "(0, ζ, 0)": {"ζ = 0": [-7, 0, 0, 0, 12, 31, 48, 49, 49, 49, 52, 54, 64, 66, 70, 74, 75, 75, 78, 80, 87, 88, 102, 103, 104, 111, 111, 111, 112, 117, 118, 119, 128, 128, 130, 132, 135, 137, 140, 140, 141, 145, 152, 153, 153, 157, 159, 161, 200, 201, 208, 209, 219, 219, 219, 220, 247, 248, 248, 252, 269, 269, 270, 271, 284, 285, 287, 287, 418, 419, 421, 422, 542, 542, 543, 543, 543, 557, 557, 565, 568, 577, 578, 579], "ζ = 1/4*": [21, 21, 29, 37, 43, 43, 48, 51, 53, 53, 57, 61, 63, 68, 70, 70, 71, 77, 85, 87, 93, 94, 101, 101, 108, 108, 112, 112, 114, 115, 118, 119, 126, 127, 129, 131, 132, 138, 139, 141, 150, 151, 154, 154, 155, 158, 158, 164, 204, 205, 210, 210, 217, 217, 217, 218, 252, 253, 253, 256, 266, 267, 268, 268, 280, 281, 283, 284, 417, 418, 419, 420, 539, 539, 540, 541, 551, 555, 559, 564, 568, 574, 577, 577], "ζ = 1/2": [40, 40, 40, 40, 53, 53, 53, 53, 53, 53, 55, 55, 64, 64, 65, 65, 91, 91, 93, 93, 97, 97, 99, 99, 105, 105, 114, 114, 116, 116, 119, 119, 125, 125, 128, 128, 131, 131, 133, 133, 152, 152, 154, 154, 169, 169, 171, 171, 209, 209, 210, 210, 215, 215, 215, 215, 258, 258, 259, 259, 264, 264, 264, 264, 279, 279, 279, 279, 417, 417, 417, 417, 537, 537, 538, 538, 554, 554, 563, 563, 569, 569, 576, 576]}, "(0, 0, ζ)": {"ζ = 0": [-11, -7, 0, 0, 0, 12, 31, 48, 49, 50, 52, 54, 66, 68, 70, 74, 75, 75, 78, 80, 80, 88, 102, 103, 104, 111, 111, 111, 112, 117, 118, 119, 128, 128, 132, 135, 137, 140, 140, 141, 143, 144, 152, 153, 153, 159, 159, 161, 199, 201, 208, 209, 219, 219, 219, 221, 247, 248, 248, 249, 269, 270, 271, 272, 284, 285, 287, 290, 418, 420, 421, 422, 542, 542, 543, 543, 543, 545, 557, 565, 571, 577, 579, 592], "ζ = 1/4*": [-10, -6, 14, 18, 22, 28, 29, 44, 48, 49, 62, 62, 65, 69, 71, 73, 75, 78, 78, 80, 82, 89, 101, 101, 104, 107, 110, 111, 112, 116, 116, 117, 128, 132, 132, 136, 136, 137, 139, 139, 143, 143, 146, 149, 150, 152, 164, 165, 200, 202, 207, 208, 220, 220, 220, 222, 247, 248, 248, 249, 269, 269, 273, 273, 283, 284, 288, 289, 419, 419, 420, 421, 541, 541, 544, 544, 545, 545, 557, 558, 579, 579, 588, 593], "ζ = 1/2": [10, 10, 20, 20, 37, 37, 39, 39, 53, 53, 61, 61, 63, 63, 71, 71, 76, 76, 81, 81, 88, 88, 101, 101, 104, 104, 111, 111, 114, 114, 120, 120, 123, 123, 130, 130, 137, 137, 137, 137, 143, 143, 146, 146, 152, 152, 165, 165, 203, 203, 207, 207, 221, 221, 222, 222, 247, 247, 248, 248, 271, 271, 273, 273, 283, 283, 287, 287, 418, 418, 420, 420, 540, 540, 546, 546, 546, 546, 554, 554, 582, 582, 593, 593]}}, "density_of_states": {"bin_width_cm-1": 40, "percent_of_modes": [5, 17, 16, 16, 3, 9, 11, 3, 0, 0, 5, 0, 0, 9, 5], "percent_imaginary": 0.1}, "mean_frequency_cm-1": null, "zero_point_energy_meV_per_atom": null, "vibrational_entropy_J_per_K_mol_atoms": null, "isochoric_heat_capacity_J_per_K_mol_atoms": null}, "structure": {"cell": {"a": 16.644, "b": 6.581, "c": 6.42}, "sites": [["K", "4c", 0.2115, 0.25, 0.0181], ["Eu", "4c", 0.4782, 0.25, 0.205], ["P", "4c", 0.4022, 0.25, 0.719], ["S", "4c", 0.0232, 0.25, 0.8465], ["S", "4c", 0.3319, 0.25, 0.4606], ["S", "8d", 0.1212, 0.5012, 0.4002]], "relaxed_in": "r²SCAN+rVV10", "starting_structure": "a measured one from the Crystallography Open Database"}, "ground_state": {"method": "r²SCAN+rVV10", "program": "our DFT code", "energy_above_hull_meV_per_atom": 0, "magnetic_order": "ferromagnetic", "kind_of_order_is_decided_in_this_method": false}, "notes_on_the_results": {"notes": ["The force constants are from frozen waves at 8 distinct wavevectors, on a superlattice that is at least 12 Å across. One more wave was calculated, where the interpolation was imaginary.", "It isn't settled whether any mode is imaginary. The lowest calculated mode is 11i cm⁻¹ at Γ. That mode's stiffness is within the calculation's noise of zero. It has 64% of its kinetic energy on S and 31% on Eu, and moves the atoms mostly along b. S moves furthest.", "The sums over the modes don't count as values, since they need every mode to be real, which is in doubt. With every imaginary mode, which is 0.1% of all, taken as a real one of the same size, the sums over the zone give a mean frequency of 214 cm⁻¹, a zero-point energy of 39.8 meV per atom, and at 298 K an entropy of 33.6 and a heat capacity of 22.1 J/(K·mol of atoms). The lowest gap in the spectrum runs from 171 to 199 cm⁻¹.", "The forces are those of its calculated ferromagnetic order at 0 K.", "The dispersion's lines are in the reciprocal axes of the conventional cell, and run from Γ up to the wave that doubles the primitive cell. A point with * is interpolated, which is least sure for the lowest branches, and can make a real mode imaginary. At ζ = 0 the longitudinal modes have their shift for that direction. Here the interpolation may well make the lowest modes too soft.", "The remaining notes are on the crystal's structure and ground state.", "The magnetic order is undecided, since the lowest states are too close to rank with confidence."]}, "run_times": {"this_property": ["Our DFT code, r²SCAN+rVV10 single point, 137 runs (spin-polarised): from 62 s (28 atoms, 96 k-points) to 13 min (84 atoms, 40 k-points) on 16 vCPUs, summing to 10 h.", "Our DFT code, PBEsol+U single point (28 atoms, 18 k-points, spin-polarised): 34 s on 4 vCPUs (AMD EPYC).", "Our DFT code, PBEsol+U single point (28 atoms, 60 k-points, spin-polarised): 19 s on 16 vCPUs (AMD EPYC).", "Our DFT code, PBEsol+U relaxation (28 atoms, 18 k-points, spin-polarised, 7 steps): 29 s on 16 vCPUs (AMD EPYC).", "Our DFT code, PBEsol+U single point with band energies, 3 runs (28 atoms, 60 k-points, spin-polarised): from 18 s (bands at 7 k-points) to 43 s (bands at 36 k-points) on 16 vCPUs (AMD EPYC), summing to 92 s.", "Our DFT code, PBEsol+U DFPT permittivity and Born charges with their ground state (28 atoms, 24 k-points, further k-points of its own for the field's response, spin-polarised): 3.5 min on 16 vCPUs (AMD EPYC).", "phonopy, phonon spectrum and thermal properties from given force constants (28 atoms): 6 s on 4 vCPUs (AMD EPYC).", "phonopy, phonon density of states from given force constants (28 atoms): 2 s on 4 vCPUs (AMD EPYC).", "phonopy, phonon dispersion from given force constants (28 atoms): 2 s on 4 vCPUs (AMD EPYC).", "Together these used 162 vCPU-hours."]}}